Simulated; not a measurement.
{"formula": "Ir2HfAl", "space_group": "I4/mmm", "property": "relaxed structure and formation energy", "method": {"name": "r²SCAN", "program": "our DFT code", "known_error": "On alloys and other crystals with few anions or none in our tests, it missed measured formation enthalpies by 0.05 eV per atom and volumes by 1.5% on average. Its competing phases and elements may have used one too. Put on one zero, their energies agreed within 0.13 meV per atom in nine of ten, but about one magnetic run in fifty ended in another state."}, "notes": ["A learned potential took the relaxation's first steps, and DFT finished it. No distortion of lower symmetry was looked for, except any that an order of spins or orbitals brings, so the crystal may be unstable against one.", "The values with spin–orbit coupling rest on a further run, with no atom moved. All the others leave it out. In our tests on six compounds, our DFT code and VASP differed by 0.01 eV per atom on average in the coupling's effect on the formation energy.", "The hull is built from a list of measured and predicted phases of these elements, in the same method. Most of those were relaxed by a learned potential and then loosely by DFT, which in a few left the potential's cell as it was.", "In our tests the cohesive energies of 22 transition metals missed by 0.4 eV per atom on average, and a compound carries its elements' errors in proportion.", "The states at the Fermi level are averaged over about 0.1 eV.", "The formation energy is relative to fcc Ir, hcp Hf and fcc Al."], "values": {"formation_energy_eV_per_atom": -1.067, "energy_above_hull_meV_per_atom": 0, "cohesive_energy_eV_per_atom": 7.12, "band_gap_eV": 0.0, "states_at_fermi_level_per_eV_per_atom": 0.18, "unenhanced_sommerfeld_coefficient_mJ_per_K2_per_mol_of_atoms": 0.42, "density_g_per_cm3": 15.75, "volume_Å3_per_atom": 15.55, "magnetic_order": "none", "formation_energy_with_spin_orbit_eV_per_atom": -1.053, "band_gap_with_spin_orbit_eV": 0.0, "states_at_fermi_level_with_spin_orbit_per_eV_per_atom": 0.19, "dimensions_of_bonding": 3, "is_polar": false, "nearest_neighbours_Å": {"Ir–Al": 2.74, "Ir–Hf": 2.74}, "neighbours": {"Ir": "4 Hf at 2.74 Å, 4 Al at 2.74 Å and 4 Ir at 2.99 Å [cuboctahedron]", "Hf": "8 Ir at 2.74 Å and 4 Al at 2.99 Å [cuboctahedron]", "Al": "8 Ir at 2.74 Å and 4 Hf at 2.99 Å [cuboctahedron]"}, "lowest_mixture_of_other_formulas": [{"formula": "HfIr5Al4", "space_group": "P4/mmm", "share_of_atoms": 0.625, "formation_energy_eV_per_atom": -1.054, "structure_is_from": "Alexandria"}, {"formula": "HfIr", "space_group": "Cmcm", "share_of_atoms": 0.375, "formation_energy_eV_per_atom": -1.053, "structure_is_by_analogy": true}], "energy_above_that_mixture_meV_per_atom": -13}, "structure": {"cell": {"a": 4.226, "c": 6.963}, "sites": [["Ir", "4d", 0, 0.5, 0.25], ["Hf", "2a", 0, 0, 0], ["Al", "2b", 0, 0, 0.5]], "relaxed_in": "r²SCAN", "before_relaxation": {"source": "a calculated one from the Open Quantum Materials Database", "space_group": "I4/mmm", "cell": {"a": 4.246, "c": 7.025}, "sites": [["Ir", "4d", 0, 0.5, 0.25], ["Hf", "2a", 0, 0, 0], ["Al", "2b", 0, 0, 0.5]]}}, "notes_on_the_results": {"notes": ["Another structure of this formula, one from the Materials Project in space group Fm-3m, lies 79 meV per atom above the crystal.", "The relaxed crystal is itself among the listed phases, one from OQMD.", "No lower state came from starting with parallel spins."]}, "run_times": {"relaxation_and_ground_state": ["The learned potential PET-MAD, first guess at the structure, which DFT may not use (4 atoms): 11 s on 4 vCPUs (AMD EPYC).", "Our DFT code, r²SCAN single point, 4 runs (4 atoms): from 7 s (600 k-points, light settings) to 10 s (600 k-points, spin-polarised, light settings) on 4 vCPUs (AMD EPYC), summing to 35 s.", "Our DFT code, r²SCAN relaxation (4 atoms, 600 k-points, 7 steps): 14 s on 4 vCPUs (AMD EPYC).", "Our DFT code, r²SCAN relaxation (4 atoms, 3,456 k-points, 4 steps): 12 s on 16 vCPUs (AMD EPYC).", "Our DFT code, r²SCAN single point with band energies (4 atoms, 9×9×9 k-mesh, bands at 301 k-points): 15 s on 4 vCPUs (AMD EPYC).", "Our DFT code, r²SCAN single point with density of states (4 atoms, 14×14×14 k-mesh): 21 s on 4 vCPUs (AMD EPYC).", "Our DFT code, r²SCAN+SOC single point with density of states (4 atoms, 14×14×14 k-mesh): 18 s on 16 vCPUs (AMD EPYC).", "Together these used 14 vCPU-minutes."]}}